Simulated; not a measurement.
{"formula": "InAs", "space_group": "F-43m", "property": "relaxed structure and ground state", "method": {"name": "LAK", "program": "VASP 6.6.1", "in_general": "The crystal is relaxed with density functional theory in VASP, a plane-wave PAW code, using LAK, a meta-GGA functional, with spin. DFT starts from a learned potential's guess (PET-MAD or PET-OMat) where that lies near the starting structure, and from the starting structure too where the guess goes far. A few collinear magnetic orders are tried wherever a moment survives, and the relaxation keeps the starting symmetry unless such an order lowers it. All this is at 0 K, for perfectly ordered crystals, without zero-point energy, spin–orbit coupling, a Hubbard U or long-range dispersion forces. VASP gives the energies, forces and stresses, and our own optimiser moves the atoms and the cell, with the stress corrected for the finite cutoff."}, "values": {"volume_Å3_per_atom": 30.04, "density_g_per_cm3": 5.24, "formation_energy_eV_per_atom": -0.452, "band_gap_eV": 0.2, "least_direct_gap_eV": 0.2, "magnetic_order": "none"}, "structure": {"cell": {"a": 6.217}, "sites": [["In", "4a", 0, 0, 0], ["As", "4c", 0.25, 0.25, 0.25]], "relaxed_in": "LAK", "starting_structure": "a measured one from the Crystallography Open Database", "before_relaxation": {"space_group": "F-43m", "cell": {"a": 6.048}, "sites": [["In", "4a", 0, 0, 0], ["As", "4c", 0.25, 0.25, 0.25]]}}, "measured": ["Measured at an unlisted temperature: a = 6.048 Å (Iandelli, Gazzetta Chimica Italiana 71, 58, 1941; COD 1537448). Cells that old were often given in kX units, and so may be 0.2% too short. The relaxed volume is 8.6% larger."], "notes_on_the_results": {"notes": ["Relaxed InAs: space group F-43m, 2 atoms in the primitive cell, 30.04 Å³ per atom, 5.24 g/cm³", "Neighbours: In has 4 As at 2.69 Å [InAs₄ tetrahedron]. As has 4 In at 2.69 Å.", "Formation energy: −0.452 eV per atom, from tetragonal In (space group I4/mmm) and grey As (space group R-3m).", "Magnetism: no moments survive from a start with parallel spins.", "Band gap (LAK): 0.20 eV, direct, at Γ."]}, "run_times": {"this_calculation": ["The learned potential PET-MAD, first guess at the structure, which DFT may not use (2 atoms): 10 s on 4 vCPUs (AMD EPYC).", "VASP, LAK single point, 2 runs (2 atoms): 24 s (5×5×5 k-mesh, spin-polarised, light settings) and 28 s (7×7×7 k-mesh) on 4 vCPUs (AMD EPYC).", "The learned potential PET-OMat, finite-difference Hessian to precondition DFT's relaxation (2 atoms): 10 s on 4 vCPUs (AMD EPYC).", "VASP, LAK relaxation (2 atoms, 6×6×6 k-mesh, 4 steps): 79 s on 4 vCPUs (AMD EPYC).", "VASP, LAK single point with band energies (2 atoms, 7×7×7 k-mesh, bands at 76 k-points): 86 s on 4 vCPUs (AMD EPYC).", "Together these used 16 vCPU-minutes."]}}